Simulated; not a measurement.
{"formula": "Mg2SnO4", "space_group": "Imma", "property": "point defect", "of": {"defect": "Mg vacancy", "site": ["Mg", "4c", 0.25, 0.25, 0.25]}, "method": {"name": "r²SCAN supercell at one k-point, searched from several starting structures in PBEsol, corrected for its size, and set against HSE06's band edges", "program": "VASP 6.6.1, with our DFT code for the band edges and the permittivity, and pydefect 0.10.1 for the correction", "known_error": "This sort of defect wasn't checked systematically, but donors' levels deeper than 0.1 eV were 0.4 eV from measured ones on average, and anion vacancies' 0.6 eV, and localised holes were up to 0.8 eV too deep; formation energies were 0.5 eV off for Schottky and Frenkel pairs, nearly all in halides, and a like calculation of neutral oxygen vacancies was 0.8 eV off."}, "notes": ["At a charge of 0 or above, the vacancy's holes can bond the anions around it in many ways. So further starting structures brought those anions together, or moved one towards the empty site. The most promising new structures, if any, were also relaxed in r²SCAN, and count where it finds them clearly lower. A still lower one isn't ruled out.", "The remaining notes are on the crystal's structure and ground state.", "The gap in r²SCAN is typically 20 to 30% too narrow, by our tests."], "caution": "Some of these results are doubtful; see the notes after them.", "structure": {"cell": {"a": 6.046, "b": 6.216, "c": 8.596}, "sites": [["Mg", "4c", 0.25, 0.25, 0.25], ["Mg", "4e", 0, 0.25, 0.6371], ["Sn", "4a", 0, 0, 0], ["O", "8h", 0, 0.0181, 0.2357], ["O", "8i", 0.2334, 0.25, 0.0037]], "relaxed_in": "r²SCAN", "starting_structure": "a calculated one from the Materials Project"}, "values": {"host_band_gap_eV": 4.48, "stable_charges": null, "transition_levels": [{"charges": "+2/+1", "above_valence_band_eV": null, "below_conduction_band_eV": null}, {"charges": "+1/0", "above_valence_band_eV": null, "below_conduction_band_eV": null}, {"charges": "0/-1", "above_valence_band_eV": null, "below_conduction_band_eV": null}, {"charges": "-1/-2", "above_valence_band_eV": 2.71, "below_conduction_band_eV": 1.77, "kind": "hole localised at the defect"}], "formation_energy_with_fermi_level_at_valence_band_top_eV": {"+2": 4.04, "+1": null, "0": 4.92, "-1": 5.79, "-2": 8.5}, "formation_energy_with_fermi_level_in_mid_gap_eV": 3.55, "growth_for_these_energies": {"favours_the_defect": "most", "chemical_potentials_from_elements_at_0_K_eV": {"Mg": -4.85}, "in_equilibrium_with": ["O₂ gas at 1000 K and 1 bar", "solid SnO₂ from the Materials Project"]}, "opposite_growth": {"chemical_potentials_from_elements_at_0_K_eV": {"Mg": -3.14}, "in_equilibrium_with": ["elemental Sn", "solid MgO from the Materials Project"], "adds_to_formation_energy_eV": 1.71}, "unpaired_electrons": {"+2": 0, "0": 0, "-1": 1, "-2": 0}, "capture_of_a_carrier": {"charge_before": -1, "captures": "electron", "zero_phonon_line_eV": 1.77, "relaxation_energy_eV": 1.13, "mean_phonon_energy_meV": 58, "huang_rhys_factor": 19.6, "classical_barrier_to_nonradiative_capture_eV": 0.09, "emission_peak_if_radiative_eV": null, "emission_width_at_300_K_eV": null}}, "ground_state": {"method": "r²SCAN", "program": "our DFT code", "energy_above_hull_meV_per_atom": 10, "magnetic_order": "none"}, "notes_on_the_results": {"notes": ["Charges from +4 to −2 were calculated, in a supercell of 84 atoms whose images lie 10.5 Å apart. There, at one mean-value k-point, away from Γ, VASP relaxed 52 defect structures with PBEsol, and then, with r²SCAN, the best at each charge that the defect held. A relaxation stops, often at its first step in the second functional, once it is predicted to gain under 4 meV more in the first or 8 meV in the second, and that gain is counted. One that runs out of steps may have up to 50 meV left. The size correction (after Kumagai and Oba) uses a static permittivity of 7.5 to 8.8 by axis. Of two sites it is on the one that is lowest at a charge of −2, by 0.03 eV in PBEsol. Its other charges were started only there, and on another site its levels may differ.", "Aligned by the mean electrostatic potential, HSE06's valence-band top lies 0.81 eV below r²SCAN's, and its conduction-band bottom 0.20 eV above r²SCAN's, whose gap is 3.47 eV with the supercell's settings. These values leave out spin–orbit coupling, which hardly changes the ground state's gap. Unless it is said below, a deep level stays put while those edges move, so its depth changes by that edge's shift.", "The level (+1/0) isn't settled: at a charge of +1, no state was found that holds its electron, but with a calculated band mass of 0.33 free-electron masses that would be bound too tightly for a hydrogen-like model. Whatever that state's energy, the charges +2 and 0 cross 0.44 eV above the valence-band top and 4.04 eV below the conduction-band bottom. The charge of 0 may not be stable at all, since the state at a charge of +1 may lie lower. The level (0/−1) isn't settled, since if the localised hole comes out too deep, it comes out too near the valence band. The crossing (0/−2) doesn't depend on that, and lies 1.79 eV above the valence-band top. At the level (−1/−2) the hole is localised on a single O (one with 2 Mg and 1 Sn neighbours). Its energy is taken from the orbital that it empties, in the distorted cell with that orbital filled, since r²SCAN would spread it out, and moves with the valence-band top from r²SCAN to HSE06.", "At a charge of −2, its 6 nearest O (at first 2.09 to 2.12 Å away) move about 0.2 Å outwards. At a charge of 0, its 6 nearest O (at first 2.09 to 2.12 Å away) move by up to 0.2 Å outwards and 0.2 Å inwards, and two O have formed a bond of 1.51 Å. At a charge of +2, one O atom nearby moves 1.9 Å, into the empty site, and then has 2 O at 1.50 Å. At a charge of −1 the defect has the localised hole. 84% of its orbital is on one O. The O's 2 bonds to Mg, of 1.92 to 2.02 Å, lengthen by 0.11 Å, and its bond to Sn, of 1.98 Å, lengthens by 0.15 Å.", "At a charge of −1 the defect can capture an electron from the conduction-band bottom, which frees 1.77 eV. The atoms then move, by 1.9 amu^½ Å in mass-weighted distance, and give 1.13 eV to phonons, so the emission peaks at 0.64 eV. Of that relaxation, 0.35 eV is the correction for the cell's size, mostly for the ions' polarisation beyond it. The motion and its forces are only those within the cell. By the forces that set off that motion, the phonons' mean energy is 58 meV, and so the Huang–Rhys factor is 20. That makes the band 0.60 eV wide at half its height in the cold, and 0.67 eV at 300 K. The two states' parabolas cross 0.09 eV up, which is the classical barrier to capture without light. Any error in HSE06's gap passes into these energies. Stiff modes rule the phonons' mean energy, so the Huang–Rhys factor is a lower bound. By these energies so much of what the capture frees goes to phonons that it would hardly give light, so its peak and width are only for information. In our tests in GaN, this method's emission peaks were 0.15 to 0.9 eV too low.", "These further numbers aren't settled. States at a charge of +3 and +1 aren't counted, since this method can't put a further, loosely held hole on the same footing as the trapped first one. If they are counted, then by r²SCAN's own states, at +4, +3, +2, +1, 0, −1 and −2, without the trapped one, (+2/+1) lies 0.25 eV inside the valence band, (+3/+1) lies 0.03 eV above the valence-band top and (+1/0) lies 1.13 eV above the valence-band top.", "There is only a bound on the energy at a charge of +1, so the levels on either side aren't settled. By this method a hole also traps itself in the perfect crystal, by 0.81 eV, so no more than the rest of its depth binds it to the defect.", "These numbers aren't settled, and are only for information. The charges that came out stable are +2, 0, −1 and −2. With the Fermi level at the valence-band top, the formation energy came out at 8.27 eV or less at a charge of +1. A bound isn't a run's energy, but that of the next charge with a weakly bound carrier added. Counted from the valence-band top, the runs put the level (+2/0) at 0.44 eV and the level (0/−1) at 0.87 eV.", "O₂ is taken as no richer than at 1000 K and 1 bar, and all else is at 0 K. With the Fermi level less than 0.23 eV below the conduction-band bottom its energy is below zero, so it would form until it had pushed the Fermi level back.", "Only the nearest neighbours are listed, so longer bonds may be left out. HSE06 often makes so wide a gap too narrow, by a few tenths of an eV or, in the widest, by over 2 eV, so levels may lie further from one edge or both than is given, and one just inside the true gap may be missed. The edges' error also passes into the formation energies of charged states, and of those with a shallow or localised carrier.", "The remaining notes are on the crystal's structure and ground state.", "The crystal lies 10 meV per atom above another structure of this formula, one from Alexandria in space group P4_122."]}, "run_times": {"this_property": ["Our DFT code, r²SCAN single point (14 atoms, 4×4×4 k-mesh): 9 s on 4 vCPUs (AMD EPYC).", "Our DFT code, HSE06 single point with band energies (14 atoms, 3×3×3 k-mesh, bands at 1 k-point): 14 s on 16 vCPUs (AMD EPYC).", "Our DFT code, r²SCAN single point with band energies (14 atoms, 5×5×5 k-mesh, bands at 4 k-points): 11 s on 4 vCPUs (AMD EPYC).", "Our DFT code, r²SCAN DFPT Γ-point phonons, permittivity and Born charges with their ground state (14 atoms, 4×4×4 k-mesh, further k-points of its own for the field's response): 23 s on 16 vCPUs (AMD EPYC).", "pydefect, finite-size charge corrections, 58 runs: 1 to 4 s each on 4 vCPUs (AMD EPYC), summing to 2.5 min.", "Its runs, timed or not, include those on the perfect crystal, and any on an element, but not those behind its hull of competing phases."]}}